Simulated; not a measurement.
{"series": "XPS shifts: pairs of H in oxygen vacancies in amorphous Ga₂O₃", "what_changes": "the site", "about": "These values are gathered from the members' own records, and the series may have further members that aren't given here. A pair of members is compared in the methods that have both. The methods disagree on it if two put it in opposite orders, each by more than any stated margin, and it's otherwise too close to tell if one is within that margin. Signs are counted likewise. A percentage is null where the mean size is within the margin. Agreement between methods doesn't show that they're right.", "quantities": [{"quantity": "the change from the perfect film in the mean initial-state shift of the O within 4 Å of the defect at charge 0, in eV", "methods_and_checks": ["Plane-wave PAW DFT in VASP 6.6.1, with the potentials In_d, Ga_d_GW, Zn, O and H, at 450 eV, in a periodic amorphous cell of about 72 metal atoms, made self-consistent at the one k-point (¼, ¼, ¼). Each run begins with a rough one in PBEsol, which in a charged cell gives a BRMIX warning, as it starts from neutral atoms. Every run is a single point at a structure that r²SCAN relaxed in our DFT code, in a cell that a learned potential had quenched. A defect's structure is a minimum from a search about one site. It needn't be the lowest there, nor its charge the stable one. The cell has one defect for about 100 O, and a uniform background cancels any charge. Its O are matched to the perfect film's by the least movement, which also names any vacant site, and a distance from the defect is from the nearest of that site and its H. r²SCAN and LAK are meta-GGAs, and HSE06 is a screened hybrid. A shift is a core electron's binding energy, as XPS sees it, less its element's mean in the perfect cell. An initial-state shift has no hole, and is that of the depth of r²SCAN's 1s level, for the metals too. A shift with the hole comes from the cost in total energy of taking an electron from one atom's O 1s, In 3d, Ga 2p or Zn 2p shell and out of the cell, while the valence electrons relax, without spin, and the atoms and the other core electrons are held. That cost less the 1s level's depth is set against its mean over eight O, or two atoms of that metal, drawn at random from the perfect cell, and the difference is added to the initial-state shift. A defect's cell is aligned with the perfect one on the levels of the half of the atoms that lie furthest from the defect. The atoms described are any hydroxyl's O, the nearest metal to any H on metal and, where electrons are trapped, the nearby metal or pair of metals whose spheres gain most s electrons in r²SCAN. Beside an H, those must also match the metals that hold the electrons in our DFT code. If that leaves no O or no metal, the most changed one is added, which is that within 4 Å whose 1s level the defect moves most, up or down. In, Ga and Zn count as bonded to O within 2.65, 2.35 and 2.5 Å, and to H within 2.45, 2.2 and 2.25, and H to O within 1.3. An initial-state shift can have the wrong sign beside a defect: in our first 450 or so defects, r²SCAN's hole added 0.4 to 1.0 eV at a hydroxyl, and took 0.3 to 1.0 eV from a metal with trapped electrons, 0.2 ± 0.1 from a hydride's metal and 0.1 ± 0.2 from an O beside a vacancy. Beside a charged defect that was alone, with no free carriers, the shifts would be roughly 0.2 eV higher for each positive charge and lower for each negative one, which can be 100% of them, and that isn't added. The few drawn atoms leave the zero of the shifts with a hole unsure by about 0.04 eV, or 8% of a shift of 0.5 eV. In five defects' cells, a cutoff of 600 eV or four k-points moved r²SCAN's shifts by at most 0.01 eV, or 2% of their mean size. Between gases, such shifts were within about 5% of those of PySCF with all electrons, though each metal had only two or three gases. No larger cell was tried, and no second code has repeated a film. Against hydroxyls' measured O 1s shifts in eight crystalline hydroxides and oxyhydroxides, r²SCAN's were 14% (0.16 eV) off on average, mostly too small, which passes our bar of 25%. LAK's and HSE06's were 12% off. In amorphous InGaZnO₄, ZnGa₂O₄ and ZnAl₂O₄, seven separations of O 1s from a metal's line, less the same in that metal's own oxide, were 92% (0.23 eV) off in r²SCAN, which misses that bar, though the sources themselves scatter by 0.1 to 0.3 eV. The shifts of metal–metal bonds in GaSe and InSe had the right sign and were 33% too small, but are too few for a test. No shift at a vacancy or a hydride was checked."], "members": [{"member": "cell 1, site 108", "r²SCAN": 0.06}, {"member": "cell 2, site 148", "r²SCAN": 0.04}, {"member": "cell 3, site 104", "r²SCAN": 0.0}, {"member": "cell 4, site 93", "r²SCAN": 0.06}, {"member": "cell 5, site 136", "r²SCAN": 0.0}, {"member": "cell 6, site 126", "r²SCAN": 0.02}, {"member": "cell 7, site 179", "r²SCAN": 0.03}, {"member": "cell 8, site 156", "r²SCAN": -0.01}]}, {"quantity": "the change from the perfect film in the number of the cell's O with an initial-state shift of over +0.8 eV at charge 0", "methods_and_checks": ["Plane-wave PAW DFT in VASP 6.6.1, with the potentials In_d, Ga_d_GW, Zn, O and H, at 450 eV, in a periodic amorphous cell of about 72 metal atoms, made self-consistent at the one k-point (¼, ¼, ¼). Each run begins with a rough one in PBEsol, which in a charged cell gives a BRMIX warning, as it starts from neutral atoms. Every run is a single point at a structure that r²SCAN relaxed in our DFT code, in a cell that a learned potential had quenched. A defect's structure is a minimum from a search about one site. It needn't be the lowest there, nor its charge the stable one. The cell has one defect for about 100 O, and a uniform background cancels any charge. Its O are matched to the perfect film's by the least movement, which also names any vacant site, and a distance from the defect is from the nearest of that site and its H. r²SCAN and LAK are meta-GGAs, and HSE06 is a screened hybrid. A shift is a core electron's binding energy, as XPS sees it, less its element's mean in the perfect cell. An initial-state shift has no hole, and is that of the depth of r²SCAN's 1s level, for the metals too. A shift with the hole comes from the cost in total energy of taking an electron from one atom's O 1s, In 3d, Ga 2p or Zn 2p shell and out of the cell, while the valence electrons relax, without spin, and the atoms and the other core electrons are held. That cost less the 1s level's depth is set against its mean over eight O, or two atoms of that metal, drawn at random from the perfect cell, and the difference is added to the initial-state shift. A defect's cell is aligned with the perfect one on the levels of the half of the atoms that lie furthest from the defect. The atoms described are any hydroxyl's O, the nearest metal to any H on metal and, where electrons are trapped, the nearby metal or pair of metals whose spheres gain most s electrons in r²SCAN. Beside an H, those must also match the metals that hold the electrons in our DFT code. If that leaves no O or no metal, the most changed one is added, which is that within 4 Å whose 1s level the defect moves most, up or down. In, Ga and Zn count as bonded to O within 2.65, 2.35 and 2.5 Å, and to H within 2.45, 2.2 and 2.25, and H to O within 1.3. An initial-state shift can have the wrong sign beside a defect: in our first 450 or so defects, r²SCAN's hole added 0.4 to 1.0 eV at a hydroxyl, and took 0.3 to 1.0 eV from a metal with trapped electrons, 0.2 ± 0.1 from a hydride's metal and 0.1 ± 0.2 from an O beside a vacancy. Beside a charged defect that was alone, with no free carriers, the shifts would be roughly 0.2 eV higher for each positive charge and lower for each negative one, which can be 100% of them, and that isn't added. The few drawn atoms leave the zero of the shifts with a hole unsure by about 0.04 eV, or 8% of a shift of 0.5 eV. In five defects' cells, a cutoff of 600 eV or four k-points moved r²SCAN's shifts by at most 0.01 eV, or 2% of their mean size. Between gases, such shifts were within about 5% of those of PySCF with all electrons, though each metal had only two or three gases. No larger cell was tried, and no second code has repeated a film. Against hydroxyls' measured O 1s shifts in eight crystalline hydroxides and oxyhydroxides, r²SCAN's were 14% (0.16 eV) off on average, mostly too small, which passes our bar of 25%. LAK's and HSE06's were 12% off. In amorphous InGaZnO₄, ZnGa₂O₄ and ZnAl₂O₄, seven separations of O 1s from a metal's line, less the same in that metal's own oxide, were 92% (0.23 eV) off in r²SCAN, which misses that bar, though the sources themselves scatter by 0.1 to 0.3 eV. The shifts of metal–metal bonds in GaSe and InSe had the right sign and were 33% too small, but are too few for a test. No shift at a vacancy or a hydride was checked."], "members": [{"member": "cell 1, site 108", "r²SCAN": 1.0}, {"member": "cell 2, site 148", "r²SCAN": 1.0}, {"member": "cell 3, site 104", "r²SCAN": 0.0}, {"member": "cell 4, site 93", "r²SCAN": 0.0}, {"member": "cell 5, site 136", "r²SCAN": -1.0}, {"member": "cell 6, site 126", "r²SCAN": 0.0}, {"member": "cell 7, site 179", "r²SCAN": 1.0}, {"member": "cell 8, site 156", "r²SCAN": 1.0}]}, {"quantity": "the change from the perfect film in the mean initial-state shift of the O other than a hydroxyl's within 4 Å of the defect at charge +2, in eV", "methods_and_checks": ["Plane-wave PAW DFT in VASP 6.6.1, with the potentials In_d, Ga_d_GW, Zn, O and H, at 450 eV, in a periodic amorphous cell of about 72 metal atoms, made self-consistent at the one k-point (¼, ¼, ¼). Each run begins with a rough one in PBEsol, which in a charged cell gives a BRMIX warning, as it starts from neutral atoms. Every run is a single point at a structure that r²SCAN relaxed in our DFT code, in a cell that a learned potential had quenched. A defect's structure is a minimum from a search about one site. It needn't be the lowest there, nor its charge the stable one. The cell has one defect for about 100 O, and a uniform background cancels any charge. Its O are matched to the perfect film's by the least movement, which also names any vacant site, and a distance from the defect is from the nearest of that site and its H. r²SCAN and LAK are meta-GGAs, and HSE06 is a screened hybrid. A shift is a core electron's binding energy, as XPS sees it, less its element's mean in the perfect cell. An initial-state shift has no hole, and is that of the depth of r²SCAN's 1s level, for the metals too. A shift with the hole comes from the cost in total energy of taking an electron from one atom's O 1s, In 3d, Ga 2p or Zn 2p shell and out of the cell, while the valence electrons relax, without spin, and the atoms and the other core electrons are held. That cost less the 1s level's depth is set against its mean over eight O, or two atoms of that metal, drawn at random from the perfect cell, and the difference is added to the initial-state shift. A defect's cell is aligned with the perfect one on the levels of the half of the atoms that lie furthest from the defect. The atoms described are any hydroxyl's O, the nearest metal to any H on metal and, where electrons are trapped, the nearby metal or pair of metals whose spheres gain most s electrons in r²SCAN. Beside an H, those must also match the metals that hold the electrons in our DFT code. If that leaves no O or no metal, the most changed one is added, which is that within 4 Å whose 1s level the defect moves most, up or down. In, Ga and Zn count as bonded to O within 2.65, 2.35 and 2.5 Å, and to H within 2.45, 2.2 and 2.25, and H to O within 1.3. An initial-state shift can have the wrong sign beside a defect: in our first 450 or so defects, r²SCAN's hole added 0.4 to 1.0 eV at a hydroxyl, and took 0.3 to 1.0 eV from a metal with trapped electrons, 0.2 ± 0.1 from a hydride's metal and 0.1 ± 0.2 from an O beside a vacancy. Beside a charged defect that was alone, with no free carriers, the shifts would be roughly 0.2 eV higher for each positive charge and lower for each negative one, which can be 100% of them, and that isn't added. The few drawn atoms leave the zero of the shifts with a hole unsure by about 0.04 eV, or 8% of a shift of 0.5 eV. In five defects' cells, a cutoff of 600 eV or four k-points moved r²SCAN's shifts by at most 0.01 eV, or 2% of their mean size. Between gases, such shifts were within about 5% of those of PySCF with all electrons, though each metal had only two or three gases. No larger cell was tried, and no second code has repeated a film. Against hydroxyls' measured O 1s shifts in eight crystalline hydroxides and oxyhydroxides, r²SCAN's were 14% (0.16 eV) off on average, mostly too small, which passes our bar of 25%. LAK's and HSE06's were 12% off. In amorphous InGaZnO₄, ZnGa₂O₄ and ZnAl₂O₄, seven separations of O 1s from a metal's line, less the same in that metal's own oxide, were 92% (0.23 eV) off in r²SCAN, which misses that bar, though the sources themselves scatter by 0.1 to 0.3 eV. The shifts of metal–metal bonds in GaSe and InSe had the right sign and were 33% too small, but are too few for a test. No shift at a vacancy or a hydride was checked."], "members": [{"member": "cell 1, site 108", "r²SCAN": 0.28}, {"member": "cell 2, site 148", "r²SCAN": 0.14}, {"member": "cell 3, site 104", "r²SCAN": 0.26}, {"member": "cell 4, site 93", "r²SCAN": 0.26}, {"member": "cell 5, site 136", "r²SCAN": 0.16}, {"member": "cell 6, site 126", "r²SCAN": 0.25}, {"member": "cell 7, site 179", "r²SCAN": 0.24}, {"member": "cell 8, site 156", "r²SCAN": 0.21}]}, {"quantity": "the change from the perfect film in the number of the cell's O other than a hydroxyl's with an initial-state shift of over +0.8 eV at charge +2", "methods_and_checks": ["Plane-wave PAW DFT in VASP 6.6.1, with the potentials In_d, Ga_d_GW, Zn, O and H, at 450 eV, in a periodic amorphous cell of about 72 metal atoms, made self-consistent at the one k-point (¼, ¼, ¼). Each run begins with a rough one in PBEsol, which in a charged cell gives a BRMIX warning, as it starts from neutral atoms. Every run is a single point at a structure that r²SCAN relaxed in our DFT code, in a cell that a learned potential had quenched. A defect's structure is a minimum from a search about one site. It needn't be the lowest there, nor its charge the stable one. The cell has one defect for about 100 O, and a uniform background cancels any charge. Its O are matched to the perfect film's by the least movement, which also names any vacant site, and a distance from the defect is from the nearest of that site and its H. r²SCAN and LAK are meta-GGAs, and HSE06 is a screened hybrid. A shift is a core electron's binding energy, as XPS sees it, less its element's mean in the perfect cell. An initial-state shift has no hole, and is that of the depth of r²SCAN's 1s level, for the metals too. A shift with the hole comes from the cost in total energy of taking an electron from one atom's O 1s, In 3d, Ga 2p or Zn 2p shell and out of the cell, while the valence electrons relax, without spin, and the atoms and the other core electrons are held. That cost less the 1s level's depth is set against its mean over eight O, or two atoms of that metal, drawn at random from the perfect cell, and the difference is added to the initial-state shift. A defect's cell is aligned with the perfect one on the levels of the half of the atoms that lie furthest from the defect. The atoms described are any hydroxyl's O, the nearest metal to any H on metal and, where electrons are trapped, the nearby metal or pair of metals whose spheres gain most s electrons in r²SCAN. Beside an H, those must also match the metals that hold the electrons in our DFT code. If that leaves no O or no metal, the most changed one is added, which is that within 4 Å whose 1s level the defect moves most, up or down. In, Ga and Zn count as bonded to O within 2.65, 2.35 and 2.5 Å, and to H within 2.45, 2.2 and 2.25, and H to O within 1.3. An initial-state shift can have the wrong sign beside a defect: in our first 450 or so defects, r²SCAN's hole added 0.4 to 1.0 eV at a hydroxyl, and took 0.3 to 1.0 eV from a metal with trapped electrons, 0.2 ± 0.1 from a hydride's metal and 0.1 ± 0.2 from an O beside a vacancy. Beside a charged defect that was alone, with no free carriers, the shifts would be roughly 0.2 eV higher for each positive charge and lower for each negative one, which can be 100% of them, and that isn't added. The few drawn atoms leave the zero of the shifts with a hole unsure by about 0.04 eV, or 8% of a shift of 0.5 eV. In five defects' cells, a cutoff of 600 eV or four k-points moved r²SCAN's shifts by at most 0.01 eV, or 2% of their mean size. Between gases, such shifts were within about 5% of those of PySCF with all electrons, though each metal had only two or three gases. No larger cell was tried, and no second code has repeated a film. Against hydroxyls' measured O 1s shifts in eight crystalline hydroxides and oxyhydroxides, r²SCAN's were 14% (0.16 eV) off on average, mostly too small, which passes our bar of 25%. LAK's and HSE06's were 12% off. In amorphous InGaZnO₄, ZnGa₂O₄ and ZnAl₂O₄, seven separations of O 1s from a metal's line, less the same in that metal's own oxide, were 92% (0.23 eV) off in r²SCAN, which misses that bar, though the sources themselves scatter by 0.1 to 0.3 eV. The shifts of metal–metal bonds in GaSe and InSe had the right sign and were 33% too small, but are too few for a test. No shift at a vacancy or a hydride was checked."], "members": [{"member": "cell 1, site 108", "r²SCAN": 4.0}, {"member": "cell 2, site 148", "r²SCAN": 2.0}, {"member": "cell 3, site 104", "r²SCAN": 3.0}, {"member": "cell 4, site 93", "r²SCAN": 1.0}, {"member": "cell 5, site 136", "r²SCAN": 1.0}, {"member": "cell 6, site 126", "r²SCAN": 2.0}, {"member": "cell 7, site 179", "r²SCAN": 1.0}, {"member": "cell 8, site 156", "r²SCAN": 0.0}]}, {"quantity": "the Ga 2p shift of the nearest metal to an H on metal at charge 0, with the hole, in eV", "methods_and_checks": ["Plane-wave PAW DFT in VASP 6.6.1, with the potentials In_d, Ga_d_GW, Zn, O and H, at 450 eV, in a periodic amorphous cell of about 72 metal atoms, made self-consistent at the one k-point (¼, ¼, ¼). Each run begins with a rough one in PBEsol, which in a charged cell gives a BRMIX warning, as it starts from neutral atoms. Every run is a single point at a structure that r²SCAN relaxed in our DFT code, in a cell that a learned potential had quenched. A defect's structure is a minimum from a search about one site. It needn't be the lowest there, nor its charge the stable one. The cell has one defect for about 100 O, and a uniform background cancels any charge. Its O are matched to the perfect film's by the least movement, which also names any vacant site, and a distance from the defect is from the nearest of that site and its H. r²SCAN and LAK are meta-GGAs, and HSE06 is a screened hybrid. A shift is a core electron's binding energy, as XPS sees it, less its element's mean in the perfect cell. An initial-state shift has no hole, and is that of the depth of r²SCAN's 1s level, for the metals too. A shift with the hole comes from the cost in total energy of taking an electron from one atom's O 1s, In 3d, Ga 2p or Zn 2p shell and out of the cell, while the valence electrons relax, without spin, and the atoms and the other core electrons are held. That cost less the 1s level's depth is set against its mean over eight O, or two atoms of that metal, drawn at random from the perfect cell, and the difference is added to the initial-state shift. A defect's cell is aligned with the perfect one on the levels of the half of the atoms that lie furthest from the defect. The atoms described are any hydroxyl's O, the nearest metal to any H on metal and, where electrons are trapped, the nearby metal or pair of metals whose spheres gain most s electrons in r²SCAN. Beside an H, those must also match the metals that hold the electrons in our DFT code. If that leaves no O or no metal, the most changed one is added, which is that within 4 Å whose 1s level the defect moves most, up or down. In, Ga and Zn count as bonded to O within 2.65, 2.35 and 2.5 Å, and to H within 2.45, 2.2 and 2.25, and H to O within 1.3. An initial-state shift can have the wrong sign beside a defect: in our first 450 or so defects, r²SCAN's hole added 0.4 to 1.0 eV at a hydroxyl, and took 0.3 to 1.0 eV from a metal with trapped electrons, 0.2 ± 0.1 from a hydride's metal and 0.1 ± 0.2 from an O beside a vacancy. Beside a charged defect that was alone, with no free carriers, the shifts would be roughly 0.2 eV higher for each positive charge and lower for each negative one, which can be 100% of them, and that isn't added. The few drawn atoms leave the zero of the shifts with a hole unsure by about 0.04 eV, or 8% of a shift of 0.5 eV. In five defects' cells, a cutoff of 600 eV or four k-points moved r²SCAN's shifts by at most 0.01 eV, or 2% of their mean size. Between gases, such shifts were within about 5% of those of PySCF with all electrons, though each metal had only two or three gases. No larger cell was tried, and no second code has repeated a film. Against hydroxyls' measured O 1s shifts in eight crystalline hydroxides and oxyhydroxides, r²SCAN's were 14% (0.16 eV) off on average, mostly too small, which passes our bar of 25%. LAK's and HSE06's were 12% off. In amorphous InGaZnO₄, ZnGa₂O₄ and ZnAl₂O₄, seven separations of O 1s from a metal's line, less the same in that metal's own oxide, were 92% (0.23 eV) off in r²SCAN, which misses that bar, though the sources themselves scatter by 0.1 to 0.3 eV. The shifts of metal–metal bonds in GaSe and InSe had the right sign and were 33% too small, but are too few for a test. No shift at a vacancy or a hydride was checked."], "members": [{"member": "cell 1, site 108, Ga 28 (4 O and 1 H)", "r²SCAN": -0.4, "LAK": -0.37, "HSE06": -0.47}, {"member": "cell 1, site 108, Ga 55 (4 O and 1 H)", "r²SCAN": 0.6, "LAK": 0.64, "HSE06": 0.61}, {"member": "cell 2, site 148, Ga 19 (4 O and 1 H)", "r²SCAN": 0.04, "LAK": 0.04, "HSE06": 0.04}, {"member": "cell 2, site 148, Ga 39 (3 O and 2 H)", "r²SCAN": 0.03, "LAK": 0.02, "HSE06": 0.07}, {"member": "cell 3, site 104, Ga 22 (4 O and 1 H)", "r²SCAN": 0.16, "LAK": 0.19, "HSE06": 0.13}, {"member": "cell 3, site 104, Ga 24 (3 O and 1 H)", "r²SCAN": 0.43, "LAK": 0.44, "HSE06": 0.45}, {"member": "cell 4, site 93, Ga 41 (3 O and 1 H)", "r²SCAN": -0.12, "LAK": -0.17, "HSE06": -0.15}, {"member": "cell 4, site 93, Ga 57 (4 O and 1 H)", "r²SCAN": -0.17, "LAK": -0.18, "HSE06": -0.17}, {"member": "cell 5, site 136, Ga 15 (3 O and 1 H)", "r²SCAN": -0.8, "LAK": -0.84, "HSE06": -0.85}, {"member": "cell 5, site 136, Ga 36 (3 O and 1 H)", "r²SCAN": 0.45, "LAK": 0.44, "HSE06": 0.43}, {"member": "cell 6, site 126, Ga 45 (4 O and 1 H)", "r²SCAN": -0.21, "LAK": -0.21, "HSE06": -0.2}, {"member": "cell 6, site 126, Ga 49 (3 O and 2 H)", "r²SCAN": -0.14, "LAK": -0.16, "HSE06": -0.11}, {"member": "cell 7, site 179, Ga 0 (4 O and 1 H)", "r²SCAN": -0.16, "LAK": -0.15, "HSE06": -0.19}, {"member": "cell 7, site 179, Ga 48 (3 O and 1 H)", "r²SCAN": 0.08, "LAK": 0.1, "HSE06": 0.09}, {"member": "cell 8, site 156, Ga 50 (3 O and 1 H)", "r²SCAN": -0.62, "LAK": -0.64, "HSE06": -0.65}, {"member": "cell 8, site 156, Ga 56 (3 O and 1 H)", "r²SCAN": -0.26, "LAK": -0.27, "HSE06": -0.29}], "agreement": {"margin": 0.05, "all methods": {"on_each_member's_sign": {"agree": 14, "disagree": 0, "too_close_to_tell": 2}, "on_each_pair's_order": {"agree": 104, "disagree": 0, "too_close_to_tell": 16}}, "LAK against r²SCAN": {"on_each_member's_sign": {"agree": 14, "disagree": 0, "too_close_to_tell": 2}, "on_each_pair's_order": {"agree": 105, "disagree": 0, "too_close_to_tell": 15}, "mean_difference": -0.00187, "mean_absolute_difference_as_percent_of_the_mean_size": 6.6, "mean_absolute_difference_in_changes_between_members_as_percent_of_their_mean_size": 6.7}, "HSE06 against r²SCAN": {"on_each_member's_sign": {"agree": 14, "disagree": 0, "too_close_to_tell": 2}, "on_each_pair's_order": {"agree": 105, "disagree": 0, "too_close_to_tell": 15}, "mean_difference": -0.0106, "mean_absolute_difference_as_percent_of_the_mean_size": 8.8, "mean_absolute_difference_in_changes_between_members_as_percent_of_their_mean_size": 8.1}}}, {"quantity": "the Ga 2p shift of the nearest metal to an H on metal at charge +2, with the hole, in eV", "methods_and_checks": ["Plane-wave PAW DFT in VASP 6.6.1, with the potentials In_d, Ga_d_GW, Zn, O and H, at 450 eV, in a periodic amorphous cell of about 72 metal atoms, made self-consistent at the one k-point (¼, ¼, ¼). Each run begins with a rough one in PBEsol, which in a charged cell gives a BRMIX warning, as it starts from neutral atoms. Every run is a single point at a structure that r²SCAN relaxed in our DFT code, in a cell that a learned potential had quenched. A defect's structure is a minimum from a search about one site. It needn't be the lowest there, nor its charge the stable one. The cell has one defect for about 100 O, and a uniform background cancels any charge. Its O are matched to the perfect film's by the least movement, which also names any vacant site, and a distance from the defect is from the nearest of that site and its H. r²SCAN and LAK are meta-GGAs, and HSE06 is a screened hybrid. A shift is a core electron's binding energy, as XPS sees it, less its element's mean in the perfect cell. An initial-state shift has no hole, and is that of the depth of r²SCAN's 1s level, for the metals too. A shift with the hole comes from the cost in total energy of taking an electron from one atom's O 1s, In 3d, Ga 2p or Zn 2p shell and out of the cell, while the valence electrons relax, without spin, and the atoms and the other core electrons are held. That cost less the 1s level's depth is set against its mean over eight O, or two atoms of that metal, drawn at random from the perfect cell, and the difference is added to the initial-state shift. A defect's cell is aligned with the perfect one on the levels of the half of the atoms that lie furthest from the defect. The atoms described are any hydroxyl's O, the nearest metal to any H on metal and, where electrons are trapped, the nearby metal or pair of metals whose spheres gain most s electrons in r²SCAN. Beside an H, those must also match the metals that hold the electrons in our DFT code. If that leaves no O or no metal, the most changed one is added, which is that within 4 Å whose 1s level the defect moves most, up or down. In, Ga and Zn count as bonded to O within 2.65, 2.35 and 2.5 Å, and to H within 2.45, 2.2 and 2.25, and H to O within 1.3. An initial-state shift can have the wrong sign beside a defect: in our first 450 or so defects, r²SCAN's hole added 0.4 to 1.0 eV at a hydroxyl, and took 0.3 to 1.0 eV from a metal with trapped electrons, 0.2 ± 0.1 from a hydride's metal and 0.1 ± 0.2 from an O beside a vacancy. Beside a charged defect that was alone, with no free carriers, the shifts would be roughly 0.2 eV higher for each positive charge and lower for each negative one, which can be 100% of them, and that isn't added. The few drawn atoms leave the zero of the shifts with a hole unsure by about 0.04 eV, or 8% of a shift of 0.5 eV. In five defects' cells, a cutoff of 600 eV or four k-points moved r²SCAN's shifts by at most 0.01 eV, or 2% of their mean size. Between gases, such shifts were within about 5% of those of PySCF with all electrons, though each metal had only two or three gases. No larger cell was tried, and no second code has repeated a film. Against hydroxyls' measured O 1s shifts in eight crystalline hydroxides and oxyhydroxides, r²SCAN's were 14% (0.16 eV) off on average, mostly too small, which passes our bar of 25%. LAK's and HSE06's were 12% off. In amorphous InGaZnO₄, ZnGa₂O₄ and ZnAl₂O₄, seven separations of O 1s from a metal's line, less the same in that metal's own oxide, were 92% (0.23 eV) off in r²SCAN, which misses that bar, though the sources themselves scatter by 0.1 to 0.3 eV. The shifts of metal–metal bonds in GaSe and InSe had the right sign and were 33% too small, but are too few for a test. No shift at a vacancy or a hydride was checked."], "members": [{"member": "cell 1, site 108, Ga 55 (4 O and 1 H)", "r²SCAN": 0.61, "LAK": 0.65, "HSE06": 0.62}, {"member": "cell 2, site 148, Ga 19 (4 O and 1 H)", "r²SCAN": 0.49, "LAK": 0.51, "HSE06": 0.52}, {"member": "cell 3, site 104, Ga 22 (4 O and 1 H)", "r²SCAN": 0.26, "LAK": 0.29, "HSE06": 0.25}, {"member": "cell 4, site 93, Ga 41 (3 O and 1 H)", "r²SCAN": -0.01, "LAK": -0.06, "HSE06": -0.02}, {"member": "cell 5, site 136, Ga 36 (3 O and 1 H)", "r²SCAN": 0.53, "LAK": 0.53, "HSE06": 0.52}, {"member": "cell 6, site 126, Ga 49 (3 O and 1 H)", "r²SCAN": 0.46, "LAK": 0.43, "HSE06": 0.49}, {"member": "cell 7, site 179, Ga 48 (4 O and 1 H)", "r²SCAN": 0.61, "LAK": 0.65, "HSE06": 0.67}, {"member": "cell 8, site 156, Ga 56 (3 O and 1 H)", "r²SCAN": -0.34, "LAK": -0.35, "HSE06": -0.37}], "agreement": {"margin": 0.05, "all methods": {"on_each_member's_sign": {"agree": 7, "disagree": 0, "too_close_to_tell": 1}, "on_each_pair's_order": {"agree": 24, "disagree": 0, "too_close_to_tell": 4}}, "LAK against r²SCAN": {"on_each_member's_sign": {"agree": 7, "disagree": 0, "too_close_to_tell": 1}, "on_each_pair's_order": {"agree": 25, "disagree": 0, "too_close_to_tell": 3}, "mean_difference": 0.005, "mean_absolute_difference_as_percent_of_the_mean_size": 6.6, "mean_absolute_difference_in_changes_between_members_as_percent_of_their_mean_size": 10.6}, "HSE06 against r²SCAN": {"on_each_member's_sign": {"agree": 7, "disagree": 0, "too_close_to_tell": 1}, "on_each_pair's_order": {"agree": 24, "disagree": 0, "too_close_to_tell": 4}, "mean_difference": 0.00875, "mean_absolute_difference_as_percent_of_the_mean_size": 5.7, "mean_absolute_difference_in_changes_between_members_as_percent_of_their_mean_size": 9.2}}}, {"quantity": "the O 1s shift of a hydroxyl's O at charge +2, with the hole, in eV", "methods_and_checks": ["Plane-wave PAW DFT in VASP 6.6.1, with the potentials In_d, Ga_d_GW, Zn, O and H, at 450 eV, in a periodic amorphous cell of about 72 metal atoms, made self-consistent at the one k-point (¼, ¼, ¼). Each run begins with a rough one in PBEsol, which in a charged cell gives a BRMIX warning, as it starts from neutral atoms. Every run is a single point at a structure that r²SCAN relaxed in our DFT code, in a cell that a learned potential had quenched. A defect's structure is a minimum from a search about one site. It needn't be the lowest there, nor its charge the stable one. The cell has one defect for about 100 O, and a uniform background cancels any charge. Its O are matched to the perfect film's by the least movement, which also names any vacant site, and a distance from the defect is from the nearest of that site and its H. r²SCAN and LAK are meta-GGAs, and HSE06 is a screened hybrid. A shift is a core electron's binding energy, as XPS sees it, less its element's mean in the perfect cell. An initial-state shift has no hole, and is that of the depth of r²SCAN's 1s level, for the metals too. A shift with the hole comes from the cost in total energy of taking an electron from one atom's O 1s, In 3d, Ga 2p or Zn 2p shell and out of the cell, while the valence electrons relax, without spin, and the atoms and the other core electrons are held. That cost less the 1s level's depth is set against its mean over eight O, or two atoms of that metal, drawn at random from the perfect cell, and the difference is added to the initial-state shift. A defect's cell is aligned with the perfect one on the levels of the half of the atoms that lie furthest from the defect. The atoms described are any hydroxyl's O, the nearest metal to any H on metal and, where electrons are trapped, the nearby metal or pair of metals whose spheres gain most s electrons in r²SCAN. Beside an H, those must also match the metals that hold the electrons in our DFT code. If that leaves no O or no metal, the most changed one is added, which is that within 4 Å whose 1s level the defect moves most, up or down. In, Ga and Zn count as bonded to O within 2.65, 2.35 and 2.5 Å, and to H within 2.45, 2.2 and 2.25, and H to O within 1.3. An initial-state shift can have the wrong sign beside a defect: in our first 450 or so defects, r²SCAN's hole added 0.4 to 1.0 eV at a hydroxyl, and took 0.3 to 1.0 eV from a metal with trapped electrons, 0.2 ± 0.1 from a hydride's metal and 0.1 ± 0.2 from an O beside a vacancy. Beside a charged defect that was alone, with no free carriers, the shifts would be roughly 0.2 eV higher for each positive charge and lower for each negative one, which can be 100% of them, and that isn't added. The few drawn atoms leave the zero of the shifts with a hole unsure by about 0.04 eV, or 8% of a shift of 0.5 eV. In five defects' cells, a cutoff of 600 eV or four k-points moved r²SCAN's shifts by at most 0.01 eV, or 2% of their mean size. Between gases, such shifts were within about 5% of those of PySCF with all electrons, though each metal had only two or three gases. No larger cell was tried, and no second code has repeated a film. Against hydroxyls' measured O 1s shifts in eight crystalline hydroxides and oxyhydroxides, r²SCAN's were 14% (0.16 eV) off on average, mostly too small, which passes our bar of 25%. LAK's and HSE06's were 12% off. In amorphous InGaZnO₄, ZnGa₂O₄ and ZnAl₂O₄, seven separations of O 1s from a metal's line, less the same in that metal's own oxide, were 92% (0.23 eV) off in r²SCAN, which misses that bar, though the sources themselves scatter by 0.1 to 0.3 eV. The shifts of metal–metal bonds in GaSe and InSe had the right sign and were 33% too small, but are too few for a test. No shift at a vacancy or a hydride was checked."], "members": [{"member": "cell 1, site 108, O 91 (Ga2)", "r²SCAN": 1.29, "LAK": 1.44, "HSE06": 1.32}, {"member": "cell 2, site 148, O 131 (Ga2)", "r²SCAN": 1.09, "LAK": 1.18, "HSE06": 1.1}, {"member": "cell 3, site 104, O 120 (Ga2)", "r²SCAN": 1.12, "LAK": 1.24, "HSE06": 1.14}, {"member": "cell 4, site 93, O 131 (Ga2)", "r²SCAN": 1.6, "LAK": 1.73, "HSE06": 1.62}, {"member": "cell 5, site 136, O 177 (Ga2)", "r²SCAN": 1.39, "LAK": 1.51, "HSE06": 1.43}, {"member": "cell 6, site 126, O 163 (Ga2)", "r²SCAN": 2.06, "LAK": 2.17, "HSE06": 2.11}, {"member": "cell 7, site 179, O 90 (Ga2)", "r²SCAN": 0.73, "LAK": 0.81, "HSE06": 0.74}, {"member": "cell 8, site 156, O 84 (Ga2)", "r²SCAN": 1.87, "LAK": 1.99, "HSE06": 1.92}], "agreement": {"margin": 0.05, "all methods": {"on_each_member's_sign": {"agree": 8, "disagree": 0}, "on_each_pair's_order": {"agree": 27, "disagree": 0, "too_close_to_tell": 1}}, "LAK against r²SCAN": {"on_each_member's_sign": {"agree": 8, "disagree": 0}, "on_each_pair's_order": {"agree": 27, "disagree": 0, "too_close_to_tell": 1}, "mean_difference": 0.115, "mean_absolute_difference_as_percent_of_the_mean_size": 8.3, "mean_absolute_difference_in_changes_between_members_as_percent_of_their_mean_size": 4.9}, "HSE06 against r²SCAN": {"on_each_member's_sign": {"agree": 8, "disagree": 0}, "on_each_pair's_order": {"agree": 27, "disagree": 0, "too_close_to_tell": 1}, "mean_difference": 0.0287, "mean_absolute_difference_as_percent_of_the_mean_size": 2.1, "mean_absolute_difference_in_changes_between_members_as_percent_of_their_mean_size": 3.7}}}, {"quantity": "the O 1s shift of the most changed O within 4 Å at charge 0, with the hole, in eV", "methods_and_checks": ["Plane-wave PAW DFT in VASP 6.6.1, with the potentials In_d, Ga_d_GW, Zn, O and H, at 450 eV, in a periodic amorphous cell of about 72 metal atoms, made self-consistent at the one k-point (¼, ¼, ¼). Each run begins with a rough one in PBEsol, which in a charged cell gives a BRMIX warning, as it starts from neutral atoms. Every run is a single point at a structure that r²SCAN relaxed in our DFT code, in a cell that a learned potential had quenched. A defect's structure is a minimum from a search about one site. It needn't be the lowest there, nor its charge the stable one. The cell has one defect for about 100 O, and a uniform background cancels any charge. Its O are matched to the perfect film's by the least movement, which also names any vacant site, and a distance from the defect is from the nearest of that site and its H. r²SCAN and LAK are meta-GGAs, and HSE06 is a screened hybrid. A shift is a core electron's binding energy, as XPS sees it, less its element's mean in the perfect cell. An initial-state shift has no hole, and is that of the depth of r²SCAN's 1s level, for the metals too. A shift with the hole comes from the cost in total energy of taking an electron from one atom's O 1s, In 3d, Ga 2p or Zn 2p shell and out of the cell, while the valence electrons relax, without spin, and the atoms and the other core electrons are held. That cost less the 1s level's depth is set against its mean over eight O, or two atoms of that metal, drawn at random from the perfect cell, and the difference is added to the initial-state shift. A defect's cell is aligned with the perfect one on the levels of the half of the atoms that lie furthest from the defect. The atoms described are any hydroxyl's O, the nearest metal to any H on metal and, where electrons are trapped, the nearby metal or pair of metals whose spheres gain most s electrons in r²SCAN. Beside an H, those must also match the metals that hold the electrons in our DFT code. If that leaves no O or no metal, the most changed one is added, which is that within 4 Å whose 1s level the defect moves most, up or down. In, Ga and Zn count as bonded to O within 2.65, 2.35 and 2.5 Å, and to H within 2.45, 2.2 and 2.25, and H to O within 1.3. An initial-state shift can have the wrong sign beside a defect: in our first 450 or so defects, r²SCAN's hole added 0.4 to 1.0 eV at a hydroxyl, and took 0.3 to 1.0 eV from a metal with trapped electrons, 0.2 ± 0.1 from a hydride's metal and 0.1 ± 0.2 from an O beside a vacancy. Beside a charged defect that was alone, with no free carriers, the shifts would be roughly 0.2 eV higher for each positive charge and lower for each negative one, which can be 100% of them, and that isn't added. The few drawn atoms leave the zero of the shifts with a hole unsure by about 0.04 eV, or 8% of a shift of 0.5 eV. In five defects' cells, a cutoff of 600 eV or four k-points moved r²SCAN's shifts by at most 0.01 eV, or 2% of their mean size. Between gases, such shifts were within about 5% of those of PySCF with all electrons, though each metal had only two or three gases. No larger cell was tried, and no second code has repeated a film. Against hydroxyls' measured O 1s shifts in eight crystalline hydroxides and oxyhydroxides, r²SCAN's were 14% (0.16 eV) off on average, mostly too small, which passes our bar of 25%. LAK's and HSE06's were 12% off. In amorphous InGaZnO₄, ZnGa₂O₄ and ZnAl₂O₄, seven separations of O 1s from a metal's line, less the same in that metal's own oxide, were 92% (0.23 eV) off in r²SCAN, which misses that bar, though the sources themselves scatter by 0.1 to 0.3 eV. The shifts of metal–metal bonds in GaSe and InSe had the right sign and were 33% too small, but are too few for a test. No shift at a vacancy or a hydride was checked."], "members": [{"member": "cell 1, site 108, O 91 (Ga3)", "r²SCAN": -0.59, "LAK": -0.58, "HSE06": -0.6}, {"member": "cell 2, site 148, O 97 (Ga3)", "r²SCAN": 0.95, "LAK": 0.97, "HSE06": 0.97}, {"member": "cell 3, site 104, O 88 (Ga3)", "r²SCAN": 0.24, "LAK": 0.25, "HSE06": 0.26}, {"member": "cell 4, site 93, O 113 (Ga3)", "r²SCAN": -0.09, "LAK": -0.11, "HSE06": -0.08}, {"member": "cell 5, site 136, O 74 (Ga2)", "r²SCAN": -0.9, "LAK": -0.88, "HSE06": -0.91}, {"member": "cell 6, site 126, O 118 (Ga3)", "r²SCAN": -0.23, "LAK": -0.23, "HSE06": -0.23}, {"member": "cell 7, site 179, O 99 (Ga3)", "r²SCAN": -0.23, "LAK": -0.25, "HSE06": -0.24}, {"member": "cell 8, site 156, O 91 (Ga2)", "r²SCAN": -0.95, "LAK": -0.92, "HSE06": -0.97}], "agreement": {"margin": 0.05, "all methods": {"on_each_member's_sign": {"agree": 8, "disagree": 0}, "on_each_pair's_order": {"agree": 26, "disagree": 0, "too_close_to_tell": 2}}, "LAK against r²SCAN": {"on_each_member's_sign": {"agree": 8, "disagree": 0}, "on_each_pair's_order": {"agree": 26, "disagree": 0, "too_close_to_tell": 2}, "mean_difference": 0.00625, "mean_absolute_difference_as_percent_of_the_mean_size": 3.1, "mean_absolute_difference_in_changes_between_members_as_percent_of_their_mean_size": 3.0}, "HSE06 against r²SCAN": {"on_each_member's_sign": {"agree": 8, "disagree": 0}, "on_each_pair's_order": {"agree": 26, "disagree": 0, "too_close_to_tell": 2}, "mean_difference": 0.0, "mean_absolute_difference_as_percent_of_the_mean_size": 2.4, "mean_absolute_difference_in_changes_between_members_as_percent_of_their_mean_size": 2.4}}}]}